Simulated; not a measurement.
{"material": "amorphous Ga₃₀Ge₂₅Se₃₃Te₁₂", "nominal_atomic_percent": {"Ga": 30.0, "Ge": 25.0, "Se": 33.0, "Te": 12.0}, "how_its_cells_were_made": "A learned potential (a NEP) cooled 6 melts of about 100 atoms (starting temperature 1200 K) at 0.7 K/ps, under 0.3 GPa, and another, PET-MAD, annealed them. VASP, in r²SCAN+rVV10 without spin, then relaxed each glass's atoms and volume at 0 K. The melts were cooled under a load, which was chosen to bring six trial glasses near their measured densities. So fast a quench leaves more disorder than a real glass has, and the composition may really crystallise or unmix.", "cell": "Number 3 of 6. One cell's values scatter about the glass's.", "atoms_in_the_cell": {"Ga": 30, "Ge": 25, "Se": 33, "Te": 12}, "structure": {"method": "A learned potential's quench, last relaxed in r²SCAN+rVV10 by our DFT code.", "cubic_cell_side_angstrom": 13.795, "positions_angstrom": {"Ga": [[3.52, 3.87, 9.59], [6.8, 12.1, 0.17], [2.79, 3.96, 0.6], [2.4, 8.57, 12.41], [8.37, 2.93, 4.43], [4.53, 13.23, 9.2], [3.9, 9.45, 2.17], [7.12, 12.46, 6.61], [3.99, 11.1, 5.44], [13.26, 8.03, 8.32], [8.53, 5.92, 1.72], [4.22, 0.93, 6.16], [6.85, 9.2, 8.38], [6.93, 5.95, 10.29], [9.56, 6.49, 7.75], [2.11, 1.01, 12.34], [1.05, 3.53, 6.46], [12.42, 1.06, 10.86], [9.87, 8.55, 10.75], [9.94, 1.62, 3.07], [10.42, 12.99, 0.12], [12.1, 12.62, 2.93], [11.69, 5.46, 3.01], [10.64, 2.72, 1.04], [6.02, 2.2, 12.82], [7.06, 1.67, 8.73], [10.39, 10.22, 7.23], [4.15, 13.49, 1.25], [3.8, 4.46, 4.33], [10.24, 0.52, 7.34]], "Ge": [[4.5, 11.7, 3.05], [6.16, 5.64, 1.51], [3.09, 9.17, 8.45], [13.05, 3.18, 9.69], [5.0, 4.38, 13.41], [13.09, 8.82, 3.77], [0.03, 11.69, 6.24], [12.68, 5.15, 12.86], [4.7, 5.34, 11.14], [1.73, 7.09, 8.92], [2.5, 6.51, 11.21], [7.8, 9.12, 3.51], [11.64, 7.73, 2.08], [12.71, 7.53, 5.92], [1.68, 9.48, 3.31], [2.44, 5.06, 7.75], [10.16, 5.59, 12.12], [8.78, 4.3, 10.42], [1.34, 4.8, 12.55], [0.85, 11.44, 0.27], [4.1, 11.38, 10.76], [4.5, 11.74, 13.17], [8.53, 2.35, 6.89], [12.59, 7.6, 13.57], [12.5, 0.21, 6.48]], "Se": [[1.53, 2.97, 10.89], [9.31, 8.24, 1.49], [4.42, 9.24, 13.61], [0.46, 13.32, 11.59], [4.58, 1.91, 8.42], [8.92, 10.18, 9.15], [9.38, 5.23, 3.88], [10.23, 8.03, 5.95], [6.95, 11.31, 2.58], [12.21, 11.41, 0.87], [4.29, 5.58, 6.36], [2.43, 9.26, 5.61], [12.58, 10.48, 8.25], [6.24, 10.23, 6.24], [6.48, 0.67, 0.93], [12.7, 4.03, 1.32], [4.41, 0.66, 11.67], [7.9, 2.07, 11.03], [8.99, 4.21, 0.03], [9.88, 4.03, 8.16], [0.24, 1.68, 7.81], [11.22, 6.91, 9.45], [0.85, 8.65, 0.45], [6.95, 13.0, 8.97], [12.01, 10.82, 4.64], [3.18, 12.75, 7.11], [11.63, 1.16, 13.29], [6.32, 0.4, 5.16], [7.16, 6.81, 7.94], [9.46, 12.22, 6.07], [5.16, 9.19, 10.1], [9.69, 13.09, 2.45], [2.29, 1.44, 0.94]], "Te": [[2.49, 2.16, 4.65], [1.35, 12.12, 2.99], [8.76, 11.78, 12.42], [12.64, 4.88, 5.43], [5.47, 7.57, 3.23], [10.68, 13.33, 9.71], [7.78, 7.74, 12.04], [5.97, 3.51, 3.13], [2.24, 5.56, 2.59], [11.98, 9.47, 11.89], [12.53, 1.24, 3.99], [1.71, 10.35, 10.51]]}}, "density": {"method": "The volume that VASP's r²SCAN+rVV10 gave after the learned potential's quench.", "known_error": "It was about 4% under the measured density in 32 chalcogenide glasses and films.", "g_per_cm3": 5.09}, "thermal_conductivity": {"method": "Calculated by the harmonic theory of Allen and Feldman, in r²SCAN+rVV10 without spin, by our plane-wave PAW DFT code. That relaxed the cell's atoms again at its volume, to 0.003 eV/Å, and found its force constants by perturbation theory, at 420 eV and Γ. They were interpolated to 4×4×4 wavevectors, with the long-ranged forces of the Born charges. A mode's diffusivity sums its couplings to the others by the heat flux, and we gave that sum's delta function a Gaussian's standard deviation of 0.48 meV, which is four spacings of the lower half of the modes. The modes have Bose–Einstein statistics, and the structure is frozen at every temperature. Anharmonicity, the long free paths of sound waves, any electrons' heat and a film's interfaces are left out.", "known_error": "It usually reads low, and it failed its check on changes. For about 35 chalcogenide glasses and films at room temperature, it gave a median of about 0.75 of the measured value, and 0.6 to 1.15 for eight in ten. Most bulk selenides read about 0.7, as did Ge₂Sb₂Te₅, the best-measured film, while one laboratory's films and two Te-rich glasses mostly read high. It followed the changes among bulk Ge–Ga–Se glasses, but among like tellurides it did worse than assuming none. Other temperatures are unchecked, and many such glasses soften or crystallise below 600 K.", "at_300_k_w_per_m_k": 0.233, "along_x_y_and_z_at_300_k_w_per_m_k": [0.241, 0.227, 0.231], "by_temperature_w_per_m_k": {"100 K": 0.2, "150 K": 0.219, "200 K": 0.227, "250 K": 0.231, "300 K": 0.233, "400 K": 0.235, "500 K": 0.236, "600 K": 0.237}}, "dielectric_response": {"method": "Perturbation theory in r²SCAN+rVV10 by our DFT code, on one shifted k-point, with the ions' part from the harmonic modes at Γ. One soft mode can dominate that part in a cell.", "known_error": "These weren't checked against measurements, and defect levels in a quenched cell's gap can inflate them. In 99 chalcogenide cells the electronic constant was a median 6% above that of a method in VASP, and the static one 9%. In this cell, the program warned that the k-points may be too few for this response.", "electronic_dielectric_constant": 12.5, "static_dielectric_constant": 19.6, "mean_born_charges_e": {"Ga": 2.36, "Ge": 0.93, "Se": -2.15, "Te": -1.94}}, "run_times": ["r²SCAN+rVV10 relaxation, perturbation theory with a field and Allen–Feldman sums in our DFT code (100 atoms): 3,398 s on 16 vCPUs (AMD EPYC)."]}